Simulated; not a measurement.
{"formula": "MnPt2O6", "space_group": "P-31m", "property": "refractive index and optical absorption", "method": {"name": "r²SCAN by independent particles, moved to HSE06's gap, without excitons, local fields, phonons or spin–orbit coupling", "program": "dft", "known_error": "We have no test on magnets, and in our tests on 54 other crystals with direct gaps over 1.2 eV, it missed the refractive index measured below the gap by 3% on average."}, "notes": ["Spin–orbit coupling, which is left out, may change the gap and this spectrum.", "HSE06 can hold up moments and open a false gap in a compound that is really a metal, as many with one d electron or a mixed valence are.", "The onsets share the error of HSE06's gap. In our tests on 44 magnetic insulators of 3d metals, HSE06 missed the measured gap, mostly an edge of absorption, by 0.7 eV on average, and was usually too wide.", "The remaining notes are on the crystal's structure and ground state.", "r²SCAN can choose the wrong magnetic order, or give one to a crystal that really has none."], "caution": "Some of these results are doubtful; see the notes after them.", "values": {"refractive_index_at_long_wavelengths": 3.39, "electronic_permittivity": 11.5, "refractive_index_at_589_nm": 3.53, "refractive_index_at_589_nm_by_polarisation": {"across c": 3.71, "along c": 3.17}, "birefringence_at_long_wavelengths": 0.09, "birefringence_at_589_nm": 0.549, "abbe_number": null, "onset_of_direct_absorption_at_1_per_μm_eV": 1.35, "onset_above_band_gap_eV": 0.2, "onset_of_direct_absorption_at_10_per_μm_eV": 1.5, "direct_absorption_at_589_nm_per_μm": 22, "efficiency_of_an_ideal_solar_cell_0.5_μm_thick_by_direct_absorption_percent": 27.0}, "structure": {"cell": {"a": 5.068, "c": 4.08}, "sites": [["Mn", "1a", 0, 0, 0], ["Pt", "2d", "1/3", "2/3", 0.5], ["O", "6k", 0.3317, 0, 0.24]], "relaxed_in": "r²SCAN", "starting_structure": "a calculated one from the Alexandria database"}, "ground_state": {"method": "r²SCAN", "program": "dft", "energy_above_hull_meV_per_atom": 150, "magnetic_order": "antiferromagnetic"}, "notes_on_the_results": {"notes": ["Every transition is moved up by 0.77 eV, which makes the least direct gap 1.34 eV, as in HSE06. The band gap in HSE06 is 1.15 eV, and without phonons nothing is absorbed between the two.", "The transition across r²SCAN's least direct gap is weak: its Kane energy 2|p|²/m is 0.03 eV, as a mean over polarisations (0.02 across c and 0.06 along c). No transition at that point up to 3.0 eV higher has a mean Kane energy of 1 eV.", "The polarisations' onsets lie close together: their spread, from where one reaches 1 per μm to where all do, is 0.03 eV.", "Up to 8 eV, the mean ε₂, smoothed, has peaks of 9.6 at 2.6 eV and 9.3 at 5.3 eV.", "Light of 589 nm lies above the direct gap, so the index there is the real part of a complex one, which we haven't tested and which can change fast with the wavelength. The mean index doesn't rise from 656 nm to 486, where it is 3.63 and 3.58, so it has no Abbe number.", "Sunlight (AM1.5G) offers 42.6 mA/cm² above the band gap of 1.15 eV, of which a film 500 nm thick on a mirror, with no reflection at its front, absorbs 34.6 by direct transitions. With only the radiative loss of a perfect absorber with that gap, a film's efficiency would be 27.0%. That is as uncertain as the absorption near the edge.", "The shift exceeds the gap that it corrects, so the strength of the absorption near the edge is uncertain. Where that absorption is strong, the index is uncertain too, even at long wavelengths. In a magnet one shift for all transitions is crude, and those within an ion's own shell, which colour many such crystals, are missing. If p, d or f levels of Pt form a band edge, spin–orbit coupling mixes them, which can brighten a weak or forbidden transition, though not one that parity forbids.", "The order of its spins splits polarisations that the given structure makes alike, so the spread of the onsets is unsure, and the birefringence may owe something to that order.", "The remaining notes are on the crystal's structure and ground state.", "A non-collinear magnetic order, of which none was calculated, is likely to be lower.", "Without a U, the gap in r²SCAN of a compound with moments on an open d shell can be several times too narrow."]}, "run_times": {"this_property": ["HSE06 single point with band energies (18 atoms, 45 k-points, bands at 12 k-points, spin-polarised): 63 s on 16 vCPUs (AMD EPYC).", "r²SCAN single point with independent-particle optics, 2 runs (18 atoms, 324 k-points, spin-polarised): 37 s (1 k-point for the optics, 53 empty bands) and 11 min (75 empty bands) on 16 vCPUs (AMD EPYC).", "Together these used 3.4 vCPU-hours."]}}